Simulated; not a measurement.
{"formula": "BaIrF6", "space_group": "R-3m", "property": "lattice thermal conductivity", "of": {"temperature_K": 300}, "method": {"name": "harmonic phonons by finite displacements in r²SCAN", "program": "Our DFT code for the forces and phonopy 4.13 for the interpolation, with our own scripts for the force constants and sums", "known_error": "In our tests of r²SCAN, 11 of 136 crystals with a measured structure had an imaginary mode, and in 7 crystals whose lowest mode was at 20i to 73i cm⁻¹, VASP's lay within 9 cm⁻¹ of it."}, "notes": ["Its magnetic state has less symmetry than its space group, as has any distortion that comes with it, which can split modes, and where it makes two kinds of one named point, the softer is listed.", "The values leave out spin–orbit coupling.", "The remaining notes are on the crystal's structure and ground state.", "The magnetic orders were compared without spin–orbit coupling, which is strong on Ir, and can change which is lowest.", "r²SCAN can choose the wrong magnetic order, or give one to a crystal that really has none."], "caution": "Some of these results are doubtful; see the notes after them.", "values": {"conductivity_W_per_m_K": null}, "structure": {"cell": {"a": 7.487, "c": 7.287}, "sites": [["Ba", "3a", 0, 0, 0], ["Ir", "3b", 0, 0, 0.5], ["F", "18h", 0.1174, 0.8826, 0.666]], "relaxed_in": "r²SCAN", "starting_structure": "a calculated one from the Alexandria database"}, "ground_state": {"method": "r²SCAN", "program": "our DFT code", "energy_above_hull_meV_per_atom": 0, "magnetic_order": "ferromagnetic", "kind_of_order_is_decided_in_this_method": false}, "notes_on_the_results": {"notes": ["No conductivity was calculated, since the Boltzmann equation needs every phonon to be real.", "There are imaginary modes at 1 of the 6 wavevectors that were calculated. The lowest calculated mode is 47i cm⁻¹ at Γ. It has 100% of its kinetic energy on F, and moves the atoms mostly perpendicular to c. F moves furthest. So the crystal would distort at 0 K, unless zero-point motion prevents it. Heat can make such a structure stable, which harmonic phonons can't show.", "The remaining notes are on the crystal's structure and ground state.", "The magnetic order is undecided, since the lowest states are too close to rank with confidence.", "A distortion to a lower symmetry strains the crystal by up to 2.7% and shifts atoms by up to 0.01 Å, which is averaged out in the structure that is given.", "Without a U, the gap in r²SCAN of a compound with moments on an open d shell can be several times too narrow."]}, "run_times": {"this_property": ["Our DFT code, r²SCAN single point, 69 runs (spin-polarised): from 14 s (8 atoms, 480 k-points) to 74 s (16 atoms, 240 k-points) on 16 vCPUs (AMD EPYC), summing to 54 min.", "Our DFT code, PBEsol+U single point, 5 runs (8 atoms, spin-polarised): from 7 s (48 k-points, light settings) to 26 s (384 k-points) on 4 vCPUs (AMD EPYC), summing to 63 s.", "Our DFT code, PBEsol+U search for the lowest filling of the orbitals, 2 runs (8 atoms, 3×3×3 k-mesh, spin-polarised, light settings): 4 to 31 s each on 4 vCPUs (AMD EPYC).", "Our DFT code, PBEsol+U relaxation, 2 runs (8 atoms, spin-polarised): 12 s (360 k-points, 2 steps) and 17 s (160 k-points, 9 steps) on 16 vCPUs (AMD EPYC).", "Our DFT code, PBEsol+U single point with band energies (8 atoms, 360 k-points, bands at 311 k-points, spin-polarised): 19 s on 16 vCPUs (AMD EPYC).", "Our DFT code, PBEsol+U single point with band energies (8 atoms, 360 k-points, bands at 5 k-points, spin-polarised): 26 s on 4 vCPUs (AMD EPYC).", "Our DFT code, PBEsol+U DFPT permittivity and Born charges with their ground state (8 atoms, 192 k-points, further k-points of its own for the field's response, spin-polarised): 36 s on 16 vCPUs (AMD EPYC).", "phonopy, phonon spectrum and thermal properties from given force constants (8 atoms): 2 s on 4 vCPUs (Intel Xeon).", "phonopy, phonon density of states from given force constants (8 atoms): 2 s on 4 vCPUs (Intel Xeon).", "Together these used 15 vCPU-hours."]}}